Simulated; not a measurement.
{"formula": "CrSnO4", "space_group": "C2/m", "property": "electric field gradients and quadrupole couplings", "method": {"name": "r²SCAN+U (U = 1 eV on Cr)", "program": "dft", "known_error": "In our tests on 74 crystals, none a known magnet or with a U, 83 quadrupole couplings lay typically 10% from the measured ones, but small ones can be far off, and in four salts with nearly degenerate d orbitals Fe's Mössbauer splittings were mostly 1.6 to 3 times too large."}, "notes": ["The gradients are for atoms at rest. Vzz is the tensor's principal value of largest size. A coupling is the size of eQVzz/h, for the isotope's tabulated quadrupole moment Q (Stone, IAEA, INDC(NDS)-0833, 2021). A site's number counts its element's sites in the structure's order.", "Spin–orbit coupling is left out, which can move the gradients at and beside Sn. In our tests it moved some heavy elements' by next to nothing, and Bi's in Bi₂Se₃ by over half.", "The gradients are those of the magnetic state, whose order, uneven filling of the orbitals or slight distortion can give a site a gradient or an asymmetry that the structure's symmetry forbids. Where it makes a site's atoms differ, the largest is given. An NQR line leaves out the hyperfine field of that order, which would split it.", "The remaining notes are on the crystal's structure and ground state.", "r²SCAN+U can choose the wrong magnetic order, or give one to a crystal that really has none.", "With a U, an order of the d orbitals can distort a crystal far more than it really does."], "caution": "The crystal's structure or ground state is in some doubt; see the notes after the results.", "structure": {"cell": {"a": 6.552, "b": 6.492, "c": 3.063, "beta": 91.56}, "sites": [["Cr", "2a", 0, 0, 0], ["Sn", "2d", 0, 0.5, 0.5], ["O", "4g", 0, 0.2942, 0], ["O", "4i", 0.1825, 0, 0.4882]], "relaxed_in": "r²SCAN+U (U = 1 eV on Cr)", "starting_structure": "a calculated one, made by putting other elements into a structure from the Materials Project or the Crystallography Open Database and relaxing it with the learned potential PET-OMat"}, "values": {"sites": {"Cr": {"Vzz_1e21_V_per_m2": -5.77, "asymmetry": 0.15, "isotope": "53Cr", "quadrupole_coupling_size_MHz": 20.9, "highest_NQR_line_MHz": 10.5}, "Sn": {"Vzz_1e21_V_per_m2": -4.72, "asymmetry": 0.52}, "O1": {"Vzz_1e21_V_per_m2": -8.81, "asymmetry": 0.28, "Vzz_axis": "along a", "isotope": "17O", "quadrupole_coupling_size_MHz": 5.45, "highest_NQR_line_MHz": 1.61}, "O2": {"Vzz_1e21_V_per_m2": -4.82, "asymmetry": 0.48, "Vzz_axis": "along b", "isotope": "17O", "quadrupole_coupling_size_MHz": 2.98, "highest_NQR_line_MHz": 0.86}}}, "ground_state": {"method": "r²SCAN+U", "program": "dft", "energy_above_hull_meV_per_atom": 80, "magnetic_order": "ferromagnetic"}, "notes_on_the_results": {"notes": ["By Löwdin's projections, O1's p orbital along the axis of Vzz holds 1.82 electrons, and the two across it 1.61 each on average; O2's p orbital along the axis of Vzz holds 1.71 electrons, and the two across it 1.62 each on average. These counts move charge from anions to cations, so they compare only between sites with like neighbours, and to about 0.03 electron. In our tests such counts followed large changes of a gradient, but not always those of about 10%.", "The remaining notes are on the crystal's structure and ground state.", "The crystal's relaxation began in space group Cmmm with 6 atoms in the primitive cell, and didn't keep that symmetry.", "Another structure of this formula, one from Alexandria in space group P2_1/c, lies 11 meV per atom below the crystal.", "The electrons with a U may settle in several states, and this is the lowest that a search found in this cell.", "In our tests on oxides of tetravalent or pentavalent Cr, so narrow a gap in r²SCAN with a U was typically a quarter of HSE06's. So it may be several times too narrow, though the only one that we could set against measurement was too wide."]}, "run_times": {"this_property": ["r²SCAN+U single point with electric field gradients (6 atoms, 576 k-points, spin-polarised): 39 s on 4 vCPUs (AMD EPYC).", "r²SCAN+U single point (6 atoms, 576 k-points, spin-polarised): 46 s on 4 vCPUs (AMD EPYC).", "Together these used 5.7 vCPU-minutes."]}}